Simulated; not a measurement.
{"reaction": "Nb(SiH3)F4 → NbF4 + SiH3", "what": "Loss of SiH3 from tetrafluoro(silyl)niobium as a radical, in the gas", "ligands": {"SiH3": "silyl"}, "about": "Each species is calculated as one uncharged molecule in vacuum, in its lowest form found, whatever its form in a real solid, liquid or vapour. Molecules are chosen to fill series, and some have never been made.", "series": ["Loss of X from NbF4X as a radical, in the gas"], "method": {"program": "The DFT code, in Gaussian basis sets, with all electrons and scalar relativity (X2C).", "structures": "Shapes, conformers and spins were searched with the learned potential OrbMol-v2. The lowest few of each spin were then relaxed in PBE0-D3(BJ), which also gave the harmonic vibrations. That used x2c-TZVPPall on C and H, and the energies' basis on other atoms.", "energies": "Single points on those structures, each with a search for lower electronic states, in x2c-TZVPPall (quadruple zeta from K on) with added diffuse functions, and with no counterpoise correction. Open shells are unrestricted, and so is a singlet where that lowers it. Each species has the spin that is lowest in ωB97M-V, which is the main method. ωB97M(2) is a double hybrid. Its second-order term can fail badly for a partly filled d shell, above all in the first row.", "CCSD(T)": "On restricted Hartree–Fock orbitals, in x2c-TZVPPall, plus MP2's change on going to x2c-QZVPPall with added diffuse functions. Hf to Hg instead have cc-pwCVTZ-PP and cc-pwCVQZ-PP, with core potentials. The valence is correlated, with any shells just under it, and the rest is frozen. It isn't extrapolated to a complete basis.", "thermal_terms": "An ideal gas at 1 bar, of rigid rotors with PBE0-D3(BJ)'s unscaled harmonic vibrations. The entropy of modes under about 100 cm⁻¹ is damped by Grimme's formula. Only one conformer counts, so entropies and free energies of floppy molecules are rough. All the methods share these terms, and the spin–orbit shift.", "charges_and_bond_orders": "Intrinsic charges and spin populations come from the DFT code's own form of intrinsic atomic orbitals, and bond orders are Wiberg–Mayer indices in similar orbitals.", "spin_orbit_coupling": "Its shift is that of self-consistent two-component PBE0, in a triple-zeta basis with spin–orbit core potentials on heavy atoms. A light degenerate radical has its first-order lowering instead, and a free F, Cl or Br atom has its hydride's shift plus that lowering (an atom's from the DFT code's built-in PBE atom)."}, "check_against_measurements": "This reaction counts as unchecked, as the check had too few cases like it. On 30 measured transition metals' bond enthalpies (nearly all to F, Cl or methyl, and none of them to Zr or Hf), ωB97M-V is off by a mean of 18 kJ/mol (4.8%), and passes the marks that were set beforehand.", "check_of_the_search": "Of 139 random reactions that were searched again, with 2.5 times the effort and other random starts, 0 of 263 species and 2 of 32 saddles came out over 4 kJ/mol lower. The largest fall in a barrier was 41 kJ/mol (13%). The reaction enthalpies moved by a mean of 0.1 kJ/mol (0.04%). That leaves out 1 whose repeat hadn't ended.", "products_less_reactants": {"enthalpy_at_298_K_kJ_per_mol": {"ωB97M-V": 172.2, "PBE0-D3(BJ)": 170.3, "r²SCAN-D4": 176.1, "ωB97M(2)": 177.4, "CCSD(T)": 176.8}, "agreement": "The 5 values agree on its sign. They span 7 kJ/mol, or 4% of ωB97M-V's.", "its_parts_kJ_per_mol": {"ωB97M-V electronic energy": 180.5, "spin–orbit shift": -0.1, "PBE0-D3(BJ) zero-point energy": -10.2, "heating to 298 K": 2.0}, "PBE0-D3(BJ)_entropy_at_298_K_J_per_mol_K": 156, "ωB97M-V_Gibbs_energy_at_1_bar_kJ_per_mol": {"298 K": 126, "500 K": 93, "700 K": 61}, "D3(BJ)_dispersion's_part_of_PBE0's_value_kJ_per_mol": 8.2}, "the_broken_bond_in_PBE0-D3(BJ)": {"ligand": "SiH3", "distances_Å": {"Nb–Si": 2.645}, "bond_order": 0.91, "relaxed_force_constant_N_per_m": 127, "ligand's_intrinsic_charge_e": -0.06, "ligand's_Bader_charge_e": 0.01, "electronic_energy_to_part_the_unrelaxed_fragments_kJ_per_mol": 210, "their_relaxation_afterwards_kJ_per_mol": {"the rest": -31, "the ligand": 0}}, "ceilings_on_the_rate": {"method": "A rough ceiling, as no path was searched: the equilibrium constant, times the rate at which the two products would rejoin if every collision of hard spheres 5 Å across did so, and at most kT/h. A barrier to rejoining, a change of spin or the need to line up makes the real rate lower, perhaps by powers of ten. It's the forward rate alone, in the high-pressure limit, so a small molecule at a reactor's pressure can be far slower, and a surface far faster. The rates aren't checked against measurements, and an error of 10 kJ/mol changes one 8-fold at 300 °C. The methods share their entropies, whose error can be tenfold too, and isn't in the spread.", "200 °C": {"log10_of_the_rate_per_s": {"ωB97M-V": -0.9, "PBE0-D3(BJ)": -0.7, "r²SCAN-D4": -1.3, "ωB97M(2)": -1.5, "CCSD(T)": -1.4}, "spread_across_methods_in_powers_of_ten": 0.8, "in_ωB97M-V": {"set_by": "the products' parting", "ΔH_kJ_per_mol": 170, "log10_of_the_prefactor_of_exp(−ΔH/RT)_per_s": 17.9}}, "300 °C": {"log10_of_the_rate_per_s": {"ωB97M-V": 2.4, "PBE0-D3(BJ)": 2.6, "r²SCAN-D4": 2.0, "ωB97M(2)": 1.9, "CCSD(T)": 2.0}, "spread_across_methods_in_powers_of_ten": 0.6, "in_ωB97M-V": {"set_by": "the products' parting", "ΔH_kJ_per_mol": 169, "log10_of_the_prefactor_of_exp(−ΔH/RT)_per_s": 17.8}}, "400 °C": {"log10_of_the_rate_per_s": {"ωB97M-V": 4.7, "PBE0-D3(BJ)": 4.8, "r²SCAN-D4": 4.4, "ωB97M(2)": 4.3, "CCSD(T)": 4.3}, "spread_across_methods_in_powers_of_ten": 0.5, "in_ωB97M-V": {"set_by": "the products' parting", "ΔH_kJ_per_mol": 168, "log10_of_the_prefactor_of_exp(−ΔH/RT)_per_s": 17.7}}}, "species": [{"species": "Nb(SiH3)F4", "name": "tetrafluoro(silyl)niobium", "formula": "H3F4NbSi", "spin": "singlet", "starts_relaxed": {"by the learned potential": 16, "by DFT, until clearly higher": 1}, "in_PBE0-D3(BJ)": {"bonds_to_the_centre": [{"ligand": "SiH3", "count": 1, "distances_Å": {"Nb–Si": 2.645}, "bond_order": 0.91, "relaxed_force_constant_N_per_m": 127, "ligand's_intrinsic_charge_e": -0.06}, {"ligand": "F", "count": 2, "distances_Å": {"Nb–F": 1.864}, "bond_order": 0.82, "relaxed_force_constant_N_per_m": 420, "ligand's_intrinsic_charge_e": -0.46}, {"ligand": "F", "count": 2, "distances_Å": {"Nb–F": 1.837}, "bond_order": 0.87, "relaxed_force_constant_N_per_m": 460, "ligand's_intrinsic_charge_e": -0.43}], "angles_degrees": {"F–Nb–F": [93, 95, 129, 161], "F–Nb–Si": [80, 82, 115, 116]}, "centre's_charge_e": {"intrinsic": 1.85, "Bader": 2.56}, "dipole_moment_D": 0.43, "highest_filled_level_eV": -8.14, "orbital_gap_eV": 5.18, "zero_point_energy_kJ_per_mol": 87.2, "entropy_at_298_K_J_per_mol_K": 398, "strongest_harmonic_infrared_bands_[cm⁻¹,km/mol]": [[693, 264], [704, 185], [736, 189], [836, 238], [2240, 69]], "atoms_Å": "Nb 0.000 0.000 0.000; Si -0.432 -0.152 -2.605; H -1.613 -0.988 -2.931; H -0.579 1.211 -3.174; H 0.802 -0.788 -3.144; F -1.044 -1.544 -0.009; F 1.490 -0.889 0.604; F 0.992 1.468 -0.585; F -1.208 1.000 0.954"}}, {"species": "NbF4", "name": "niobium tetrafluoride", "formula": "F4Nb", "spin": "doublet", "⟨S²⟩_in_ωB97M-V": 0.751, "starts_relaxed": {"by the learned potential": 16, "by DFT, until clearly higher": 6}, "in_PBE0-D3(BJ)": {"bonds_to_the_centre": [{"ligand": "F", "count": 4, "distances_Å": {"Nb–F": 1.856}, "bond_order": 0.85, "relaxed_force_constant_N_per_m": 442, "ligand's_intrinsic_charge_e": -0.47}], "angles_degrees": {"F–Nb–F": [100, 130]}, "centre's_charge_e": {"intrinsic": 1.89, "Bader": 2.62}, "centre's_intrinsic_spin_population": 0.93, "dipole_moment_D": 0.0, "highest_filled_level_eV": -6.53, "orbital_gap_eV": 3.97, "zero_point_energy_kJ_per_mol": 21.6, "entropy_at_298_K_J_per_mol_K": 336, "strongest_harmonic_infrared_bands_[cm⁻¹,km/mol]": [[164, 59], [657, 118], [711, 485]], "atoms_Å": "Nb 0.000 0.000 0.000; F 0.040 1.350 -1.274; F -0.853 -0.076 1.647; F 1.773 0.017 0.551; F -0.960 -1.292 -0.924"}}, {"species": "SiH3", "name": "silyl radical", "formula": "H3Si", "smiles": "[SiH3]", "spin": "doublet", "⟨S²⟩_in_ωB97M-V": 0.751}], "run_times": ["search over shapes, conformers and spins, with the learned potential OrbMol-v2, 3 runs (4 to 9 atoms): 11 to 20 s each on 4 vCPUs (AMD EPYC, Intel Xeon).", "PBE0-D3(BJ) relaxations and vibrations, in the DFT code, 3 runs (4 to 9 atoms): 9 to 573 s each on 4 vCPUs (AMD EPYC).", "single points in four functionals, with PBE0's charges and bond orders, in the DFT code, 3 runs (4 to 9 atoms): 11 to 99 s each on 4 vCPUs (AMD EPYC).", "PBE0 single points without and with spin–orbit coupling, in the DFT code, 3 runs (4 to 9 atoms): 4 to 21 s each on 4 vCPUs (AMD EPYC).", "CCSD(T) in a triple-zeta basis, and MP2 in a quadruple-zeta one, in the DFT code (9 atoms): 68 s on 16 vCPUs (AMD EPYC).", "CCSD(T) in a triple-zeta basis, and MP2 in a quadruple-zeta one, in the DFT code (5 atoms): 115 s on 8 vCPUs (AMD EPYC).", "CCSD(T) in a triple-zeta basis, and MP2 in a quadruple-zeta one, in the DFT code (4 atoms): 4 s on 4 vCPUs (AMD EPYC).", "PBE0-D3(BJ) single points of the two unrelaxed fragments, in the DFT code (5 atoms): 12 s on 4 vCPUs (AMD EPYC)."]}